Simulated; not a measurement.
{"formula": "GdYCu2O4", "space_group": "P-3m1", "property": "refractive index and optical absorption", "method": {"name": "r²SCAN by independent particles, moved to HSE06's gap, without excitons, local fields, phonons or spin–orbit coupling", "program": "dft", "known_error": "We have no test on magnets, and in our tests on 54 other crystals with direct gaps over 1.2 eV, it missed the refractive index measured below the gap by 3% on average."}, "notes": ["In a magnet one shift for all transitions is crude, and those within an ion's own shell, which colour many such crystals, are missing. r²SCAN misplaces the f levels of Gd, so the transitions from or to them are unreliable.", "The onsets share the error of HSE06's gap. In our tests on 80 compounds of Cu or Ag, HSE06 missed the measured gap by 0.35 eV on average, and was usually too narrow.", "The remaining notes are on the crystal's structure and ground state.", "r²SCAN binds monovalent Cu in oxides too weakly against divalent Cu and the metal, by about 0.1 eV for each Cu atom in our test against measurement. So it makes Cu₂O unstable against CuO and Cu, though the real one is stable.", "The gap in r²SCAN is typically 20 to 30% too narrow, by our tests.", "r²SCAN can choose the wrong magnetic order, or give one to a crystal that really has none."], "values": {"refractive_index_at_long_wavelengths": 2.08, "electronic_permittivity": 4.31, "refractive_index_at_589_nm": 2.16, "refractive_index_at_589_nm_by_polarisation": {"across c": 2.22, "along c": 2.04}, "birefringence_at_long_wavelengths": 0.137, "birefringence_at_589_nm": 0.177, "abbe_number": 16, "onset_of_direct_absorption_at_1_per_μm_eV": 4.04, "onset_above_band_gap_eV": 0.1, "onset_of_direct_absorption_at_10_per_μm_eV": 4.08, "direct_absorption_at_589_nm_per_μm": 0, "efficiency_of_an_ideal_solar_cell_0.5_μm_thick_by_direct_absorption_percent": 0.0}, "structure": {"cell": {"a": 3.572, "c": 11.332}, "sites": [["Gd", "1a", 0, 0, 0], ["Y", "1b", 0, 0, 0.5], ["Cu", "2d", "1/3", "2/3", 0.2519], ["O", "2d", "1/3", "2/3", 0.0926], ["O", "2d", "1/3", "2/3", 0.4113]], "relaxed_in": "r²SCAN", "starting_structure": "a calculated one from the Open Quantum Materials Database"}, "ground_state": {"method": "r²SCAN", "program": "dft", "energy_above_hull_meV_per_atom": 23, "magnetic_order": "antiferromagnetic"}, "notes_on_the_results": {"notes": ["Every transition is moved up by 1.02 eV, which makes the least direct gap 4.04 eV, as in HSE06. The band gap in HSE06 is 3.94 eV, and without phonons nothing is absorbed between the two.", "The transition across r²SCAN's least direct gap is allowed: its Kane energy 2|p|²/m is 2.41 eV, as a mean over polarisations (3.6 across c and 0.00 along c). That is summed over the 3 transitions within about 0.03 eV of the lowest.", "The polarisations' onsets lie close together: their spread, from where one reaches 1 per μm to where all do, is 0.07 eV.", "Up to 11 eV, the mean ε₂, smoothed by 0.1 eV, has peaks of 6.4 at 4.8 eV, 2.7 at 6.1 eV and 4.4 at 8.9 eV."]}, "run_times": {"this_property": ["HSE06 single point with band energies (32 atoms, 18 k-points, bands at 7 k-points, spin-polarised): 2.8 min on 32 vCPUs (Intel Xeon).", "r²SCAN single point with independent-particle optics (32 atoms, 144 k-points, 353 bands, k·p interpolation between the k-points, spin-polarised): 9.8 min on 16 vCPUs (Intel Xeon).", "r²SCAN single point with independent-particle optics (32 atoms, 144 k-points, 1 k-point for the optics, 121 empty bands, spin-polarised): 6.2 min on 16 vCPUs (Intel Xeon).", "Together these used 5.7 vCPU-hours."]}}